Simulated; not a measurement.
{"material": "amorphous Ge₂₂Te₇₈", "family": "selector and phase-change alloys", "design": {"base": "Te", "second": "Ge", "second_percent": 22, "third": null, "third_percent": 0, "fourth": null, "fourth_percent": 0}, "nominal_atomic_percent": {"Ge": 22.0, "Te": 78.0}, "method": "One cell of this glass, which learned potentials quenched from the melt and DFT then relaxed. One cell's values scatter about the glass's. The melts were cooled under a load, which was chosen to bring six trial glasses near their measured densities. So fast a quench leaves more disorder than a real glass has, and the composition may really crystallise or unmix. VASP then calculated the cells in r²SCAN+rVV10 at one k-point, without spin. A cell counts as relaxed if no force is over 0.15 eV/Å. A learned potential proposes how the ions follow a strain or a field, and directions in which it slides are pinned. That can leave one cell's modulus a fifth too high. The moduli are Voigt's averages, an upper bound. Neighbours are counted within 0.4 Å of the sum of their covalent radii but not across four-membered rings, and their means are over the atoms. The mean bond length averages each kind of bond's median. The formation energy is from the elements' crystals and molecules, whose runs had their own cutoff and k-meshes, with no correction. The electrons' responses are plain r²SCAN's. The spectrum is of independent electrons on a finer mesh, with the empty bands raised by HSE06's shift. Tauc's line is fitted where α is 100,000 to 400,000 per cm. The index is at 1550 nm, from that spectrum alone. The index leaves out the defects' absorption, below the Tauc gap or under 0.25 eV in r²SCAN. A nearly gapless cell's index can be a fifth from the others'.", "check_against_measurements": {"summary": "Against measurements on chalcogenide films and glasses, this method's mean error, and its root-mean-square error in a change, were: density 3% low and 4% (32 cases, and 1 with no value); Young's modulus 14% low and 20% (32 cases); index 7% high and 11% (18 cases); dielectric constant κ 4% high and 24% (8 cases, and 2 with no value); Tauc gap 22% low and 29% (27 cases). Over amorphous materials of all sorts, they were 1% high and 2% for 50 bond lengths, and 1% high and 13% for 53 coordination numbers. Between like materials the Tauc gap did no better than predicting no change. There were too few cases to judge dielectric constant κ. No formation energy or thermal conductivity was compared.", "properties": {"density": {"bar": "met", "least_change_taken_as_resolved": "10%"}, "Young's modulus": {"bar": "missed, with an error in a change of 20%, against a bar of 13% and 44% for predicting no change", "least_change_taken_as_resolved": "22%"}, "refractive index": {"bar": "missed, with an error in a change of 11%, against a bar of 3.5% and 22% for predicting no change", "least_change_taken_as_resolved": "13%"}, "mean bond length": {"bar": "missed, with an error in a change of 2.7% among films, against a bar of 2% and 22% for predicting no change", "least_change_taken_as_resolved": "4%"}, "mean coordination number": {"bar": "missed, with an error in a change of 13% (15% among films), against a bar of 10% and 69% for predicting no change", "least_change_taken_as_resolved": "17%"}}, "failed": {"Tauc gap, between like materials": "an error in a change of 29%, against a bar of 9% and 24% for predicting no change"}}, "atoms_in_the_cell": {"Ge": 22, "Te": 78}, "density_g_per_cm3": 5.51, "youngs_modulus_gpa": 18.036, "mean_coordination": 2.6, "mean_bond_length_angstrom": 2.737, "formation_energy_ev_per_atom": 0.084, "refractive_index": 4.803, "tauc_gap_ev": 0.525, "bulk_modulus_gpa": 15.583, "shear_modulus_gpa": 6.899, "hse06_gap_between_levels_at_gamma_ev": 0.625, "failures": ["It gave no response to a field. Its Born charges missed their sum rule by over 0.1 e an atom, as a stalled run's can, and it is left out."], "structure_from_the_learned_potential": {"cubic_cell_side_angstrom": 15.076, "positions_angstrom": {"Ge": [[5.166, 6.984, 11.405], [7.307, 10.665, 6.092], [4.402, 10.938, 0.719], [0.267, 10.887, 5.994], [11.044, 1.085, 9.012], [14.856, 8.995, 13.995], [13.688, 4.911, 9.448], [10.674, 14.056, 1.769], [0.152, 14.374, 5.629], [0.432, 8.8, 2.982], [8.818, 9.519, 9.899], [6.743, 10.952, 10.13], [14.166, 4.397, 0.655], [11.858, 8.188, 10.006], [0.221, 0.63, 0.293], [11.757, 5.72, 3.013], [8.247, 11.424, 2.654], [10.317, 12.547, 5.536], [13.47, 2.536, 3.766], [12.009, 0.482, 13.113], [2.8, 5.27, 8.905], [7.383, 4.894, 2.102]], "Te": [[6.424, 9.046, 12.302], [1.424, 12.356, 13.354], [4.424, 6.854, 3.064], [0.819, 6.373, 2.056], [12.869, 7.05, 14.452], [2.026, 7.657, 14.923], [14.728, 10.463, 1.157], [11.428, 13.99, 10.587], [3.53, 10.423, 13.227], [5.819, 3.408, 12.315], [10.937, 11.481, 1.321], [4.962, 1.75, 8.706], [1.549, 12.135, 4.032], [0.49, 5.407, 7.657], [11.238, 0.429, 6.548], [6.848, 5.407, 10.105], [5.175, 2.013, 4.952], [4.481, 5.55, 13.487], [13.672, 12.638, 6.936], [10.582, 3.143, 12.059], [12.005, 8.023, 1.85], [8.281, 8.772, 1.179], [3.007, 7.578, 10.124], [11.037, 10.239, 8.655], [14.448, 5.804, 11.794], [2.736, 5.532, 5.046], [14.012, 8.811, 5.132], [12.454, 11.492, 12.754], [6.242, 0.098, 10.609], [8.045, 2.927, 6.826], [2.803, 9.62, 3.727], [6.394, 14.895, 6.51], [1.422, 1.935, 13.413], [13.81, 2.834, 13.551], [8.82, 14.01, 3.652], [2.163, 14.808, 7.41], [11.659, 3.72, 1.379], [8.386, 2.57, 2.747], [11.565, 6.065, 8.507], [4.131, 13.317, 5.787], [12.928, 14.599, 3.063], [14.244, 14.389, 10.37], [13.083, 2.407, 10.069], [2.219, 12.097, 9.254], [7.268, 6.48, 4.174], [6.38, 1.569, 1.035], [8.955, 2.575, 9.556], [5.582, 8.486, 0.647], [6.658, 12.505, 0.327], [13.765, 5.148, 4.575], [4.777, 0.201, 2.919], [9.498, 9.975, 4.886], [3.042, 3.114, 10.362], [2.466, 13.871, 0.547], [9.973, 8.232, 11.88], [4.878, 4.271, 1.746], [5.889, 8.747, 7.143], [14.414, 8.294, 10.498], [13.523, 13.537, 14.376], [10.034, 6.082, 4.938], [2.219, 2.195, 5.926], [7.972, 12.553, 7.733], [9.908, 0.329, 14.806], [8.278, 12.696, 11.57], [4.652, 5.188, 7.036], [8.489, 6.023, 15.04], [2.016, 9.892, 7.644], [12.468, 11.904, 3.765], [10.572, 3.205, 5.752], [8.329, 3.328, 13.796], [14.438, 1.762, 6.344], [0.68, 2.509, 2.231], [8.547, 11.101, 13.921], [14.619, 11.626, 10.85], [4.013, 13.798, 11.523], [5.796, 11.372, 4.124], [8.031, 7.394, 8.317], [4.092, 0.341, 13.921]]}}, "structure_relaxed_by_dft": {"cubic_cell_side_angstrom": 15.155, "positions_angstrom": {"Ge": [[5.111, 7.067, 11.536], [7.361, 10.886, 6.166], [4.402, 11.018, 0.588], [0.193, 10.848, 5.997], [11.024, 0.954, 9.267], [14.769, 8.96, 14.064], [13.806, 4.982, 9.585], [10.778, 14.054, 1.631], [0.156, 14.25, 5.773], [0.409, 8.711, 2.957], [8.859, 9.801, 10.113], [7.082, 11.713, 10.104], [14.067, 4.333, 0.85], [11.834, 8.212, 10.056], [0.127, 0.661, 0.145], [11.64, 5.659, 3.027], [8.223, 11.56, 2.627], [10.416, 12.597, 5.404], [13.219, 2.358, 3.901], [12.306, 0.522, 13.153], [2.766, 5.323, 8.938], [7.398, 5.034, 2.126]], "Te": [[6.075, 9.381, 12.194], [1.265, 12.605, 13.241], [4.317, 6.861, 3.055], [0.774, 6.19, 1.945], [12.82, 7.035, 14.502], [1.729, 7.373, 14.806], [14.69, 10.389, 1.158], [11.583, 13.918, 10.918], [3.575, 10.425, 13.115], [5.834, 3.484, 12.376], [10.891, 11.402, 1.227], [4.883, 1.806, 8.778], [1.416, 12.159, 4.046], [0.443, 5.395, 7.696], [11.201, 0.296, 6.789], [6.81, 5.633, 10.128], [5.223, 2.083, 4.845], [4.666, 5.599, 13.658], [13.744, 12.536, 7.145], [11.078, 2.969, 12.169], [12.038, 7.955, 1.884], [8.264, 8.956, 1.087], [2.933, 7.595, 10.224], [11.033, 10.286, 8.696], [14.65, 6.037, 11.854], [2.732, 5.431, 5.026], [14.188, 8.641, 5.205], [12.522, 11.403, 12.444], [6.368, 0.376, 10.734], [8.013, 2.921, 7.084], [2.774, 9.656, 3.604], [6.367, 0.022, 6.454], [1.884, 2.09, 13.89], [14.485, 3.339, 13.604], [8.975, 14.194, 3.552], [2.191, 14.9, 7.493], [11.522, 3.644, 1.354], [8.524, 2.728, 2.788], [11.556, 5.956, 8.74], [4.21, 13.406, 5.928], [13.164, 14.356, 2.803], [14.509, 14.662, 10.455], [13.147, 2.447, 10.134], [2.491, 11.993, 9.164], [7.249, 6.626, 4.194], [6.654, 1.706, 0.999], [9.085, 2.656, 9.724], [5.572, 8.56, 0.648], [6.69, 12.537, 0.198], [13.653, 5.005, 4.55], [4.89, 0.309, 2.742], [9.464, 10.048, 4.842], [3.042, 3.216, 10.466], [2.128, 13.822, 0.76], [10.058, 8.37, 12.014], [4.915, 4.302, 1.768], [5.784, 9.179, 7.387], [14.367, 8.468, 10.462], [13.775, 12.982, 14.309], [9.916, 5.932, 4.966], [2.096, 1.99, 5.758], [8.28, 12.744, 7.821], [10.104, 0.358, 14.783], [8.681, 13.21, 11.78], [4.602, 5.285, 7.054], [8.495, 6.053, 15.05], [1.933, 9.808, 7.623], [12.461, 11.809, 3.671], [10.532, 2.954, 5.928], [8.393, 3.447, 13.858], [14.455, 1.612, 6.34], [0.35, 2.436, 2.296], [8.702, 11.086, 14.006], [15.136, 11.922, 10.64], [4.56, 13.751, 11.867], [5.854, 11.578, 4.167], [7.913, 7.75, 8.484], [4.124, 15.11, 14.414]]}}, "run_times": ["melt and quench on a learned NEP in LAMMPS, and an anneal on PET-MAD-S 1.6, 6 runs (100 atoms): 692 to 1,194 s each on 4 vCPUs (AMD EPYC, Intel Xeon).", "r²SCAN+rVV10 relaxation in VASP, 6 runs (100 atoms): 1,185 to 2,951 s each on 16 vCPUs (AMD EPYC, Intel Xeon).", "r²SCAN response to a field in VASP, with no result, 3 runs: 76 to 128 s each on 16 vCPUs (Intel Xeon).", "r²SCAN+rVV10 elastic constants in VASP, 6 runs (100 atoms): 833 to 1,439 s each on 16 vCPUs (AMD EPYC, Intel Xeon).", "HSE06 levels in VASP, 4 runs (100 atoms): 172 to 254 s each on 16 vCPUs (AMD EPYC, Intel Xeon).", "r²SCAN optical spectrum in VASP, 4 runs (100 atoms): 440 to 545 s each on 16 vCPUs (AMD EPYC, Intel Xeon).", "r²SCAN response to a field in VASP (100 atoms): 3,956 s on 16 vCPUs (AMD EPYC)."]}